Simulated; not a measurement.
{"title": "HF breaking the Ge–Si back bond of (*Ge)(*Si)(*SiH)GeF, with H₂O as the proton's relay, on Si₀.₅Ge₀.₅(100)-(2×1), with one H on each dimer atom, at site 5", "sort": "cleavage of a back bond", "process": "chemical etching, by neutral molecules or atoms in a vacuum, with no ions, light or solvent", "equation": "(*Ge)(*Si)(*SiH)GeF + HF(g) + H₂O(g) → (*Ge)(*SiH)GeF₂ + *SiH + H₂O(g)", "notation": "A star marks an atom that is bound to the rest of the solid, a dot a dangling bond, and (g) one molecule or atom in the gas.", "surface": "Si₀.₅Ge₀.₅(100)-(2×1), with one H on each dimer atom. On the reacting Ge atom, F took the place of H.", "molecules": ["HF, hydrogen fluoride", "H₂O, water"], "series": [{"series": "A molecule breaks one of a surface atom's bonds (the etchant: HF; the surface: Si₀.₅Ge₀.₅(100)-(2×1), with one H on each dimer atom; the site: 5; the bond: to *Si (a back bond); the atom's end groups: F; the atom's bonds to the solid: 3)", "what_changes": "the proton's relay", "here": "H₂O"}, {"series": "A molecule breaks one of a surface atom's bonds (the etchant: HF; the proton's relay: H₂O; the surface: Si₀.₅Ge₀.₅(100)-(2×1), with one H on each dimer atom; the site: 5; the atom's end groups: F; the atom's bonds to the solid: 3; the kind of bond: one to the solid)", "what_changes": "the bond", "here": "to *Si (a back bond)"}, {"series": "A molecule breaks one of a surface atom's bonds (the etchant: HF; the proton's relay: H₂O; the atom's end groups: F; the atom's bonds to the solid: 3; the kind of bond: one to the solid)", "what_changes": "the surface and its site, and where an atom has unlike bonds the one that breaks", "here": "Si₀.₅Ge₀.₅(100)-(2×1), with one H on each dimer atom; site 5; (*Ge)(*Si)(*SiH)GeF; bond to *Si (a back bond)"}, {"series": "A molecule breaks one of a surface atom's bonds (the etchant: HF; the proton's relay: H₂O; the surface: Si₀.₅Ge₀.₅(100)-(2×1), with one H on each dimer atom; the site: 5; the atom's end groups at first: F; the kind of bond: one to the solid; the earlier steps' gas: HF)", "what_changes": "the number of earlier steps on that atom, and where an atom has unlike bonds the one that breaks", "here": "0, (*Ge)(*Si)(*SiH)GeF, bond to *Si (a back bond)"}], "method": {"slab": "The slab was cut from the bulk crystal, with 7 atomic layers and an H-capped back. The lowest 2 layers and their H are held. For this record DFT relaxed all but the 32 held atoms of the slab's 80 (Ge₂₈Si₂₈H₂₃F), in a periodic cell of 11.07 by 11.07 Å at 90° (1.22 nm²) that is 27.5 Å high. The cell's sides and the held atoms' places were set beforehand, with our DFT code, another plane-wave PAW code.", "dft": "Plane-wave PAW DFT in VASP 6.6.1, with a cutoff of 500 eV, a 2×2 mesh of k-points shifted from Γ by 0.5 and 0.5 of a step, Gaussian smearing of 0.01 eV and a dipole correction. Each gas is one molecule in a box, at the same cutoff. The PAW datasets are VASP's F_GW_new, Ge_GW, Ge_d, H_GW, O_GW_new and Si, whose projectors are applied in real space on slabs. Of an element's two, the one with the d shell as valence is for its atoms in the bonds that the search named, those that leave, those bound to N, O or F before the step, and a gas's. Structures were converged on r²SCAN+rVV10's own forces, to 0.03 eV/Å unless a doubt says otherwise, by our optimiser, in which a learned potential only chooses the next point. Each energy is then a single point from a fresh start, with its total moment held at a whole number. Where a closed shell on a slab had orbitals that polarise easily, or a narrow gap, a start with opposed moments was tried too, and a triplet if that won, if the gap was narrow or, in r²SCAN+rVV10, if one atom had filled and empty levels close together. A molecule with a small gap was tried at other total moments. Other methods began from r²SCAN+rVV10's moments, and on a slab kept an open shell's total. The lowest state is given, and that search can miss a lower one. The values in HSE06-D3(BJ), rev-vdW-DF2 and RPBE are such single points on r²SCAN+rVV10's structures, and not those methods' own minima or saddles. RPBE has no dispersion term, so can put a state that dispersion binds, as it does a large adsorbed molecule, far too high. The values on a finer k-mesh are single points on the same structures. Short launches in RPBE start each run, seed its spins, and print the charges of r²SCAN+rVV10's orbitals, which they then hold still. Their energies and forces, of which VASP can warn, aren't used. HSE06's exact exchange is on VASP's coarser grid (PRECFOCK = Fast), which by an estimate puts about 1% of such cases off by 0.02 to 0.05 eV, or over 10% of a small value.", "search": "Paths were searched with the potential PET-MAD (PET-MAD-S 1.6, learned from r²SCAN without spin), with D3(BJ) added. From 1 choice of reacting atoms it relaxed 155 poses with the bonds half made, tried to climb from 5 of them to saddles, and drove the bonds from 16 other starts, and found 7 paths, repeats included. 4 of the lowest paths were then tried in DFT. The record gives one that runs downhill from the gas if there is one, and otherwise the lowest, preferring those without side reactions. Each saddle has a negative curvature in DFT, and was followed down on both sides. A lower path, or another reaction altogether, may exist. Any barrier between the gas and the path's start wasn't searched for in DFT. Beside those counts, a second search from 23 new starts, with another learned potential, offered DFT two further paths. The lowest product was also sought by a second search, from new starts.", "clusters": "A value “on a cluster” is the slab's in HSE06-D3(BJ), plus the named method's less HSE06-D3(BJ)'s on H18F2Ge3OSi6, which is cut from each structure around the reacting atoms, with H on its 12 cut bonds. A gas is its own cluster. Those runs are PySCF's, all-electron and scalar-relativistic (X2C), with density fitting and no counterpoise correction. The functionals are in x2c-TZVPPall with added diffuse functions, and the VV10 and rVV10 terms are evaluated on densities that were converged without them. Whatever the cluster leaves out, such as most of a molecule's binding by dispersion, stays the hybrid's. As a test of the cut, the change from r²SCAN+rVV10 to HSE06-D3(BJ) in the barrier differs by 0.00 eV between cluster and slab, or 0% of that value. In six steps of deposition, ωB97M-V's values on a cluster lay a mean 0.07 eV (6%) from its values on the whole slab in our DFT code, mostly binding more, and 0.19 eV (25%) for one adsorption.", "zero_point_terms": "They are harmonic, from the vibrations of 15 atoms at and around the reacting bonds, with all the others held. DFT's are from central differences of 0.03 Å, which soften the turning of an X–H, so that a free H₂'s or HF's reads up to about 200i cm⁻¹. "}, "known_errors": ["Where 17 saddles from the same search were set against experiments, mostly for small molecules on silicon and metals, r²SCAN+rVV10's energy from the gas was off by 0.38 eV on average (70% of their mean size), and too low in 16. Against seven measured activation energies of eliminations from silanes, halodisilanes and germanes in the gas, r²SCAN+rVV10 with zero-point terms was off by 0.18 eV on average (8%), and missed our mark on the changes between like reactions (0.28 eV off, or about 100% of their mean size). On those molecules ωB97M-V (7%) and CCSD(T) (5%) met our marks. The highest step of one atom's removal didn't predict the measured activation energies of eight whole etches of Si and SiO₂, and missed our mark. Three of those, all by halogens or their atoms, had a stage for which no path to a stable product was found, and the other five were off by 0.8 eV on average (about 80%). These checks, and any counts of repeated searches, are from calculations in our DFT code, another code. The quickest 26 of 28 steps that were searched afresh in both codes had the same sort of outcome, though in one a search found only a part of the path. Their r²SCAN+rVV10 barriers and other energies differed by a mean 0.018 eV (under 2%), and by at most 0.05 eV but for two reaction energies (0.13 and 0.28 eV), whose searches probably found different products. The other 2 weren't compared.", "In a random 44 steps with a whole barrier, a harder search from another seed moved that by a mean 0.04 eV (3%), and lowered no highest saddle by over 0.05 eV, but in two it found only a barrier 0.3 or 0.5 eV (5 or 48%) higher. Of eight with a partial or stray path, it lowered one by 1.05 eV (75% of those barriers' mean). Of 11 with no barrier, it gave a saddle in one. ", "Energies are electronic ones, extrapolated to no smearing, with no zero-point, thermal or entropy terms and no spin–orbit coupling. They hold for this slab and coverage, and the slab's size wasn't varied for this case."], "doubts": ["The alloy is one random arrangement, with each layer half Ge and every dimer Si–Ge, whereas Ge gathers at a real face."], "reacting_bonds": {"mechanism_searched": "The reacting Ge atom gains F, and the Si atom from which it parts gains H. The proton goes by way of H₂O, which takes it and gives up one of its own.", "site_and_mechanism": "by a relay", "bonds_to_form": ["Ge54–F81", "O83–H82", "Si43–H84"], "bonds_to_break": ["F81–H82", "O83–H84", "Ge54–Si43"]}, "outcome": "One saddle was found on the path.", "values": [{"quantity": "barrier", "definition": "The energy of the saddle less that of the adsorbed complex. The path itself starts 0.12 eV above the latter, and no barrier between those two was calculated.", "eV": {"r²SCAN+rVV10": 1.74, "HSE06-D3(BJ)": 1.96, "rev-vdW-DF2": 1.7, "RPBE": 2.03, "ωB97M-V on a cluster": 2.04, "r²SCAN+rVV10 on a finer k-mesh": 1.74}, "agreement": "The slab's 3 methods with dispersion span 0.26 eV, or 15% of r²SCAN+rVV10's value.", "zero_point_term_to_add_eV": {"r²SCAN+rVV10": -0.13}}, {"quantity": "saddle's energy from the gas", "definition": "The energy of the saddle less that of the reactants apart. It's negative where the saddle lies below the gas's level.", "eV": {"r²SCAN+rVV10": 0.66, "HSE06-D3(BJ)": 0.99, "rev-vdW-DF2": 0.68, "RPBE": 1.57, "ωB97M-V on a cluster": 1.09, "r²SCAN+rVV10 on a finer k-mesh": 0.66}, "agreement": "The slab's 3 methods with dispersion agree on the sign, and span 0.33 eV, or 50% of r²SCAN+rVV10's value. RPBE, without dispersion, has the same sign as r²SCAN+rVV10.", "zero_point_term_to_add_eV": {"r²SCAN+rVV10": 0.04}}, {"quantity": "reverse barrier", "definition": "The energy of the saddle less that of the path's end.", "eV": {"r²SCAN+rVV10": 1.29, "HSE06-D3(BJ)": 1.33, "rev-vdW-DF2": 1.2, "RPBE": 1.29, "ωB97M-V on a cluster": 1.61, "r²SCAN+rVV10 on a finer k-mesh": 1.29}, "agreement": "The slab's 3 methods with dispersion span 0.13 eV, or 10% of r²SCAN+rVV10's value.", "zero_point_term_to_add_eV": {"r²SCAN+rVV10": -0.05}}, {"quantity": "adsorption energy", "definition": "The energy of the adsorbed complex less that of the reactants apart. It's negative where the gas binds, before it reacts. Only places near the reacting sites were searched.", "eV": {"r²SCAN+rVV10": -1.08, "HSE06-D3(BJ)": -0.97, "rev-vdW-DF2": -1.02, "RPBE": -0.46, "ωB97M-V on a cluster": -0.95, "r²SCAN+rVV10 on a finer k-mesh": -1.08}, "agreement": "The slab's 3 methods with dispersion agree on the sign, and span 0.11 eV, or 10% of r²SCAN+rVV10's value. RPBE, without dispersion, has the same sign as r²SCAN+rVV10.", "zero_point_term_to_add_eV": {"r²SCAN+rVV10": 0.16}}, {"quantity": "reaction energy", "definition": "The energy of the products apart less that of the reactants apart. It's negative where the step releases energy. The surface after was relaxed from this path's end, and may not be in its lowest form.", "eV": {"r²SCAN+rVV10": -0.15, "HSE06-D3(BJ)": 0.07, "rev-vdW-DF2": -0.09, "RPBE": 0.26, "ωB97M-V on a cluster": -0.08, "r²SCAN+rVV10 on a finer k-mesh": -0.15}, "agreement": "The slab's 3 methods with dispersion disagree on the sign, and span 0.22 eV, or 147% of r²SCAN+rVV10's value. RPBE, without dispersion, has the opposite sign to r²SCAN+rVV10.", "zero_point_term_to_add_eV": {"r²SCAN+rVV10": 0.01}}, {"quantity": "reaction energy before anything leaves", "definition": "The energy of the path's end less that of the reactants apart.", "eV": {"r²SCAN+rVV10": -0.63, "HSE06-D3(BJ)": -0.34, "rev-vdW-DF2": -0.52, "RPBE": 0.28, "ωB97M-V on a cluster": -0.52, "r²SCAN+rVV10 on a finer k-mesh": -0.62}, "agreement": "The slab's 3 methods with dispersion agree on the sign, and span 0.29 eV, or 46% of r²SCAN+rVV10's value. RPBE, without dispersion, has the opposite sign to r²SCAN+rVV10.", "zero_point_term_to_add_eV": {"r²SCAN+rVV10": 0.09}}, {"quantity": "desorption energy of what leaves", "definition": "The energy of the products apart less that of the path's end. It includes the surface's relaxation afterwards, and no barrier to it was searched for.", "eV": {"r²SCAN+rVV10": 0.48, "HSE06-D3(BJ)": 0.41, "rev-vdW-DF2": 0.43, "RPBE": -0.02, "ωB97M-V on a cluster": 0.44, "r²SCAN+rVV10 on a finer k-mesh": 0.48}, "agreement": "The slab's 3 methods with dispersion agree on the sign, and span 0.07 eV, or 15% of r²SCAN+rVV10's value.", "zero_point_term_to_add_eV": {"r²SCAN+rVV10": -0.08}}], "rate_constants": {"about": "log₁₀ of rates in s⁻¹ over one saddle at one site, by harmonic transition-state theory. Each takes its method's energies, and r²SCAN+rVV10's quantum vibrations of the atoms that the zero-point terms cover, with those under 50 cm⁻¹ raised to that. The spread is that of the methods with dispersion. It isn't the whole error, since tunnelling, other paths, anharmonic motion and the other atoms' entropy are left out. None is given where a barrier is too low for the theory, or from a molecule that the method binds by under 3kT. They haven't been checked against measurements, and aren't rates of growth or etching.", "tables": [{"of": "From the adsorbed complex over the saddle. The molecule can desorb instead, so this doesn't rank gases by how readily they react.", "rates": [{"celsius": 25, "log10_per_second": {"r²SCAN+rVV10": -15.8, "HSE06-D3(BJ)": -19.6, "rev-vdW-DF2": -15.1, "RPBE": -20.7, "ωB97M-V on a cluster": -20.8}, "spread_in_decades": 5.7}, {"celsius": 250, "log10_per_second": {"r²SCAN+rVV10": -4.2, "HSE06-D3(BJ)": -6.3, "rev-vdW-DF2": -3.8, "RPBE": -6.9, "ωB97M-V on a cluster": -7.0}, "spread_in_decades": 3.2}, {"celsius": 600, "log10_per_second": {"r²SCAN+rVV10": 2.0, "HSE06-D3(BJ)": 0.8, "rev-vdW-DF2": 2.3, "RPBE": 0.4, "ωB97M-V on a cluster": 0.3}, "spread_in_decades": 2.0}]}, {"of": "Backwards from the path's end over the saddle. The molecule can desorb instead, so this doesn't rank gases by how readily they react.", "rates": [{"celsius": 25, "log10_per_second": {"r²SCAN+rVV10": -9.0, "HSE06-D3(BJ)": -9.6, "rev-vdW-DF2": -7.5, "RPBE": null, "ωB97M-V on a cluster": -14.4}, "spread_in_decades": 6.9}, {"celsius": 250, "log10_per_second": {"r²SCAN+rVV10": -0.1, "HSE06-D3(BJ)": -0.4, "rev-vdW-DF2": 0.8, "RPBE": null, "ωB97M-V on a cluster": -3.2}, "spread_in_decades": 4.0}, {"celsius": 600, "log10_per_second": {"r²SCAN+rVV10": 4.6, "HSE06-D3(BJ)": 4.4, "rev-vdW-DF2": 5.1, "RPBE": null, "ωB97M-V on a cluster": 2.8}, "spread_in_decades": 2.3}]}]}, "notes": ["A separate search over sites and conformers found no product of this equation alone that lies more than 0.05 eV below this path's."], "states": {"about": "All of these are r²SCAN+rVV10's, unless a key names another method. An atom's number is its place in the cell, and a bonded neighbour is any atom within about 1.3 times the sum of the covalent radii, which at a saddle can be a mere contact. Energies count from the surface before the step, with any arriving gas far away. An imaginary wavenumber is from DFT's curvature along a direction that the optimiser's model gave, so its size is roughly a lower limit. Stiff vibrations are the harmonic ones above 1300 cm⁻¹, of the atoms around the reacting bonds alone. A slab's gap and edges are those of the whole thin slab at its k-points, surface states and underside included, so they aren't the material's own. Those points omit Γ, so they can overstate even the slab's gap, and serve only to compare states. Where a molecule has no bound empty level, its LUMO is a state of its box. The dipole is the whole cell's, and is positive where its positive end is on top. Bader's charges are left out where their basins were doubtful, and on a slab with covalent bonds between like atoms, where their signs can mislead. Hirshfeld's are on another scale, and are usually several times smaller. ", "in_order": [{"state": "the surface before the step", "is": "a minimum", "lengths_Å": {"Ge54–Si43": 2.4}, "stiff_vibrations_per_cm": [2167, 2173], "bonded_neighbours_Å": {"Si43": "Si51 2.34, Si35 2.36, Si34 2.38, Ge54 2.40", "Ge54": "F80 1.77, Si43 2.40, Si55 2.47, Ge46 2.44"}, "hirshfeld_charges_e": {"Si43": 0.0, "Ge54": 0.18}, "gap_eV": {"r²SCAN+rVV10": 1.65, "HSE06-D3(BJ)": 2.03}, "band_edges_from_the_vacuum_eV": {"r²SCAN+rVV10": {"highest_filled": -5.37, "lowest_empty": -3.73}, "HSE06-D3(BJ)": {"highest_filled": -5.6, "lowest_empty": -3.57}}, "dipole_e_Å": -0.22}, {"state": "the first arriving gas", "is": "a molecule of HF", "lengths_Å": {"F81–H82": 0.92}, "stiff_vibrations_per_cm": [4055], "bonded_neighbours_Å": {"F81": "H82 0.92", "H82": "F81 0.92"}, "hirshfeld_charges_e": {"F81": -0.22, "H82": 0.22}, "homo_lumo_gap_eV": {"r²SCAN+rVV10": 9.72, "HSE06-D3(BJ)": 10.73}}, {"state": "the second arriving gas", "is": "a molecule of H₂O", "lengths_Å": {"O83–H84": 0.96}, "stiff_vibrations_per_cm": [1629, 3778, 3882], "bonded_neighbours_Å": {"O83": "H84 0.96, H85 0.96", "H84": "O83 0.96"}, "hirshfeld_charges_e": {"O83": -0.31, "H84": 0.15}, "homo_lumo_gap_eV": {"r²SCAN+rVV10": 7.19, "HSE06-D3(BJ)": 7.95}}, {"state": "the adsorbed complex", "is": "a minimum off the path, the lowest that was found with the gas whole, which may lie at another site", "energy_eV": -1.08, "lengths_Å": {"O83–H82": 1.49, "F81–H82": 0.98, "O83–H84": 0.98, "H84–F80": 1.66, "F81–Ge41": 3.0}, "stiff_vibrations_per_cm": [1643, 2159, 2165, 2861, 3456, 3827], "bonded_neighbours_Å": {"Ge41": "Si49 2.39, Ge36 2.44, Ge56 2.44, Ge33 2.45", "F80": "Ge54 1.82", "F81": "H82 0.98", "H82": "F81 0.98", "O83": "H85 0.96, H84 0.98", "H84": "O83 0.98"}, "hirshfeld_charges_e": {"Ge41": 0.01, "F80": -0.22, "F81": -0.21, "H82": 0.12, "O83": -0.22, "H84": 0.12}, "gap_eV": {"r²SCAN+rVV10": 1.64, "HSE06-D3(BJ)": 2.03}, "dipole_e_Å": 0.15}, {"state": "the path's start", "is": "a minimum", "energy_eV": -0.95, "lengths_Å": {"Ge54–F81": 3.3, "O83–H82": 1.52, "Si43–H84": 4.8, "F81–H82": 0.97, "O83–H84": 0.96, "Ge54–Si43": 2.41}}, {"state": "the saddle", "is": "a saddle", "energy_eV": 0.66, "lengths_Å": {"Ge54–F81": 1.83, "O83–H82": 1.01, "Si43–H84": 1.85, "F81–H82": 1.51, "O83–H84": 1.2, "Ge54–Si43": 3.11}, "angles_deg": {"H82–F81–Ge54": 116, "Si43–Ge54–F81": 86, "F81–H82–O83": 149, "H84–O83–H82": 95, "O83–H84–Si43": 158, "Ge54–Si43–H84": 63}, "imaginary_wavenumber_per_cm": 795, "stiff_vibrations_per_cm": [1438, 1551, 2159, 2172, 3043, 3494], "bonded_neighbours_Å": {"Si43": "H84 1.85, Si51 2.35, Si35 2.37, Si34 2.38", "Ge54": "F80 1.82, F81 1.83, Si55 2.43, Ge46 2.49", "F81": "Ge54 1.83", "H82": "O83 1.01", "O83": "H85 0.98, H82 1.01, H84 1.20", "H84": "O83 1.20, Si43 1.85"}, "hirshfeld_charges_e": {"Si43": -0.06, "Ge54": 0.28, "F81": -0.2, "H82": 0.14, "O83": -0.12, "H84": 0.05}, "gap_eV": {"r²SCAN+rVV10": 1.51, "HSE06-D3(BJ)": 1.9}, "dipole_e_Å": -0.12}, {"state": "the path's end", "is": "a minimum", "energy_eV": -0.63, "lengths_Å": {"Ge54–F81": 1.78, "O83–H82": 0.97, "Si43–H84": 1.49, "F81–H82": 1.79, "O83–H84": 2.77, "Ge54–Si43": 3.54}, "stiff_vibrations_per_cm": [1622, 2151, 2168, 2191, 3614, 3818], "bonded_neighbours_Å": {"Si43": "H84 1.49, Si51 2.34, Si35 2.35, Si34 2.36", "Ge54": "F80 1.78, F81 1.78, Si55 2.43, Ge46 2.50", "F81": "Ge54 1.78", "H82": "O83 0.97", "O83": "H85 0.96, H82 0.97", "H84": "Si43 1.49"}, "hirshfeld_charges_e": {"Si43": 0.06, "Ge54": 0.34, "F81": -0.21, "H82": 0.11, "O83": -0.26, "H84": -0.09}, "gap_eV": {"r²SCAN+rVV10": 1.74, "HSE06-D3(BJ)": 2.15}, "dipole_e_Å": -0.19}, {"state": "the surface after the step", "is": "a minimum", "lengths_Å": {"Ge54–F81": 1.75, "Si43–H84": 1.49, "Ge54–Si43": 3.54}, "stiff_vibrations_per_cm": [2168, 2169, 2186], "bonded_neighbours_Å": {"Si43": "H84 1.49, Si51 2.34, Si35 2.35, Si34 2.35", "Ge54": "F81 1.75, F80 1.77, Si55 2.44, Ge46 2.50", "F81": "Ge54 1.75", "H84": "Si43 1.49"}, "hirshfeld_charges_e": {"Si43": 0.06, "Ge54": 0.34, "F81": -0.24, "H84": -0.09}, "gap_eV": {"r²SCAN+rVV10": 1.76, "HSE06-D3(BJ)": 2.16}, "band_edges_from_the_vacuum_eV": {"r²SCAN+rVV10": {"highest_filled": -5.64, "lowest_empty": -3.88}, "HSE06-D3(BJ)": {"highest_filled": -5.88, "lowest_empty": -3.72}}, "dipole_e_Å": -0.38}, {"state": "the leaving gas", "is": "a molecule of H₂O", "lengths_Å": {"O83–H82": 0.96}, "stiff_vibrations_per_cm": [1637, 3782, 3885], "bonded_neighbours_Å": {"H82": "O83 0.96", "O83": "H82 0.96, H85 0.96"}, "hirshfeld_charges_e": {"H82": 0.15, "O83": -0.31}, "homo_lumo_gap_eV": {"r²SCAN+rVV10": 7.2, "HSE06-D3(BJ)": 7.96}}]}, "structures": {"about": "Positions in Å of the reacting groups and the atoms that hold them, with the vacuum along +z. The minima and saddles are r²SCAN+rVV10's. The slab is periodic in its plane, so two bonded atoms may be printed a cell apart.", "the path's start": "Si34 5.54 8.31 12.65; Si35 2.76 11.06 12.39; Si43 4.11 9.79 13.87; Ge46 1.27 6.95 13.90; Si51 4.99 11.55 15.15; Ge54 2.23 8.87 15.04; Si55 0.48 10.61 15.12; F80 2.70 8.25 16.67; F81 2.66 11.20 17.34; H82 3.16 10.61 17.93; O83 3.87 9.49 18.68; H84 4.83 9.53 18.61; H85 3.58 8.80 18.05", "the saddle": "Si34 5.55 8.36 12.61; Si35 2.74 10.98 12.45; Si43 4.08 9.69 13.93; Ge46 1.25 6.94 14.01; Si51 5.00 11.51 15.09; Ge54 1.58 8.84 15.57; Si55 0.28 10.83 15.11; F80 0.27 8.24 16.67; F81 2.67 8.94 17.04; H82 4.02 8.27 16.91; O83 4.82 8.07 16.34; H84 4.35 8.51 15.33; H85 4.98 7.11 16.28", "the path's end": "Si34 5.61 8.30 12.59; Si35 2.76 11.03 12.37; Si43 4.20 9.79 13.75; Ge46 1.22 6.93 14.04; Si51 4.98 11.51 15.14; Ge54 1.46 8.75 15.73; Si55 0.28 10.79 15.13; F80 0.32 8.19 16.97; F81 2.84 8.91 16.85; H82 4.54 8.44 16.55; O83 5.40 8.23 16.16; H84 3.30 8.86 14.48; H85 6.02 8.23 16.89"}, "run_times": ["search for the step's paths with the learned potential PET-MAD and D3(BJ) (85 atoms): 3,520 s on 16 vCPUs (AMD EPYC).", "starts for a second search with the learned potential PET-MAD and D3(BJ) (85 atoms): 200 s on 8 vCPUs (AMD EPYC).", "searches for saddles and their ends with a learned potential, and not DFT (85 atoms): 86 s on one shared H100.", "single points on a second search's paths with the learned potential PET-MAD and D3(BJ) (85 atoms): 86 s on 4 vCPUs (AMD EPYC).", "search for the lowest product with the learned potential PET-MAD and D3(BJ), 2 runs (82 to 85 atoms): 115 to 131 s each on 16 vCPUs (Intel Xeon).", "first guesses at the step's saddles with the learned potential PET-MAD and D3(BJ) (82 atoms): 260 s on 16 vCPUs (AMD EPYC).", "relaxations with a learned potential, and not DFT (82 atoms): 22 s on one shared H100.", "checks of the proposed structures with the learned potential PET-MAD and D3(BJ) (82 atoms): 22 s on 8 vCPUs (AMD EPYC).", "single points of a molecule or a capped cluster in HSE06-D3(BJ), ωB97M-V, r²SCAN+rVV10, in a triple-zeta basis, in PySCF, 5 runs (25 to 30 atoms): 288 to 404 s each on 16 vCPUs (AMD EPYC, Intel Xeon).", "single points of a molecule or a capped cluster in HSE06-D3(BJ), ωB97M-V, r²SCAN+rVV10, in a triple-zeta basis, in PySCF, 3 runs (2 to 3 atoms): 7 to 12 s each on 8 vCPUs (AMD EPYC)."]}